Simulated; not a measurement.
{"material": "Fd-3m LaMg₂(100) on Cmcm Zr₃AlN(001)", "family": "joints between two conductors", "design": {"substrate": "Zr3AlN", "film": "LaMg2", "fit": 1}, "method": "One abrupt interface between two stoichiometric slabs in vacuum, at 0 K, with the film strained to the substrate. Indices are on the axes of each space group's standard setting. Each crystal was relaxed beforehand in r²SCAN+rVV10 in VASP. The learned potential PET-MAD ranked its faces and endings, and with D3 chose the arrangement, and but for magnetic metals and some other magnets set the film's thinning and inner displacements and each slab's far face, which DFT holds as they are. r²SCAN+rVV10 in our DFT code (PAW, 480 eV, dipole correction) relaxed up to 6 Å on each side of the interface, and the same atoms of each slab alone, for up to three pairs of endings. The values are those of the pair with the highest work of separation less the cost of its two cuts, which is the potential's less what the bare slabs gain in DFT.", "check_against_measurements": {"summary": "The works were compared with published values for 30 pairs. The 6 pairs of solid elements, whose values rest on estimated surface energies, were 0.27 J/m² off (root mean square), but the 24 of a metal on a carbide, nitride or boride, mostly measured as liquid drops and then raised by 28% (the median by which the solid metals' calculated surface energies exceed their liquids' measured surface tensions), were 1.3 J/m² too high on average, and their differences hardly beat predicting none (1.15 against 1.26 J/m²). The work functions of 41 faces, nearly all of elements, were 0.31 eV off, and 0.11 eV too low on average. Works between other compounds, and the distance, are unchecked. About a fifth of the library was added after this comparison: most of its magnets, ordered alloys and semimetals, every crystal of over 24 atoms, and those with Pr, Nd or a noble gas.", "properties": {"work of separation": {"bar": "missed, with an error in a change of 1.18 J/m², against a bar of 0.45 and 1.44 for predicting no change", "least_change_taken_as_resolved": "1.45 J/m²"}, "contact potential": {"bar": "missed, with an error in a change of 0.41 eV, against a bar of 0.30 and 0.82 for predicting no change", "least_change_taken_as_resolved": "0.45 eV"}}}, "warnings": ["Nothing tests how far the two crystals would react in time, or whether this interface could be grown. Other faces, endings or oxygen contents can give very different values."], "caution": "Some of these results are doubtful; see the notes after them.", "substrate": {"formula": "Zr3AlN", "space_group": "Cmcm", "lattice_lengths_A": [3.361, 11.527, 8.983], "face": "(001)", "cells_in_the_ending": 1, "outer_planes_before_relaxing": "Zr, N at 0.4 Å, Zr at 0.8 Å, ZrAl at 2.6 Å", "on_the_relaxed_bare_face": "each element's outermost atom lies at a depth of 0.0 Å for Zr, 0.2 Å for N and 2.5 Å for Al", "bare_work_function_eV": 3.57}, "film": {"formula": "LaMg2", "space_group": "Fd-3m", "lattice_lengths_A": [8.759, 8.759, 8.759], "face": "(100)", "cells_in_the_ending": 1, "outer_planes_before_relaxing": "Mg, La at 1.1 Å, Mg₂ at 2.2 Å (the cut goes through a plane of Mg₂, and leaves it partly filled, with Mg)", "on_the_relaxed_bare_face": "each element's outermost atom lies at a depth of 0.0 Å for Mg and 0.9 Å for La", "note": "The lattice lengths are the unstrained crystal's, and the bare levels the strained film's.", "bare_work_function_eV": 3.18}, "fit": "3 cells of LaMg₂(100) on 6 of Zr₃AlN(001), with [011] along [1-10], in 116.2 Å² and 144 atoms; the film is strained by +4.3% and −3.2% in the plane and −0.3% along its normal", "values": {"work_of_separation_J_per_m2": 2.22, "shortest_distance_across_A": 2.18, "contact_potential_eV": -0.38}, "standard_errors": {"work_of_separation_J_per_m2": 0.02, "contact_potential_eV": 0.19, "shortest_distance_across_A": 0.23}, "definitions": {"work_of_separation_J_per_m2": "The energy to part the interface into two relaxed slabs, with the film still strained.", "shortest_distance_across_A": "The shortest distance between an atom of the substrate and one of the film.", "contact_potential_eV": "The film's work function less the substrate's, on the bare faces that join.", "standard_errors": "Rough allowances for tied endings, a field in a slab, charge in r²SCAN's bands or a semimetal's gap on the k-mesh. They aren't statistical, and leave out the method's own error."}, "search": ["the learned potential PET-MAD, with D3's dispersion, relaxed 64 placings of 6 pairs of endings, and has a work of separation of 2.35 J/m² for this one", "Zr₃AlN ends, before relaxing and in one cell of its face, in Zr, N at 0.4 Å, Zr at 0.8 Å, ZrAl at 2.6 Å", "LaMg₂ ends, before relaxing and in one cell of its face, in Mg, La at 1.1 Å, Mg₂ at 2.2 Å (the cut goes through a plane of Mg₂, and leaves it partly filled, with Mg)"], "other_endings": ["in the same DFT with Zr₃AlN ending in ZrAl, Zr at 1.9 Å, N at 2.2 Å, Zr at 2.6 Å, which ranks 0.05 J/m² behind: contact potential −0.76 eV and work of separation 2.18 J/m², with a bare work function of 3.94 eV for Zr₃AlN and Mg–Al nearest across (its joined cell's furthest atom, of Mg, moved 3.11 Å; less sure, for a rearranged joined cell and a rearranged bare slab)", "in the same DFT with LaMg₂ ending in La, Mg₂ at 1.1 Å, La at 2.2 Å, which ranks 0.11 J/m² behind: contact potential −0.68 eV and work of separation 2.06 J/m², with a bare work function of 2.89 eV for LaMg₂ and Mg–N nearest across (its joined cell's furthest atom, of La, moved 1.92 Å; less sure, for a rearranged joined cell and the start of a reaction or of mixing)", "another pair of endings ties with the first, in this ranking or in the potential's alone, so its values could have come first"], "bonding": "shortest distance across 2.18 Å (Mg–N, the film's atom first); contacts within 1.17 times their covalent radii and 0.7 Å of both atoms' shortest: Mg–N 2.6 per nm² at 2.18–2.19 Å, La–N 2.6 per nm² at 2.63–2.70 Å, Mg–Zr 12.9 per nm² at 2.98–3.64 Å, La–Zr 3.4 per nm² at 3.31–3.40 Å", "structure": {"cell_A": [[-1.681, 5.763, 0.0], [-18.486, -5.763, 0.0], [0.0, 0.0, 38.4]], "symbols": "Zr Al Zr N Zr Zr Al Zr N Zr Zr Al Zr N Zr Zr Al Zr N Zr Zr Al Zr N Zr Zr Al Zr N Zr Zr Al Zr N Zr Zr Al Zr N Zr Zr Al Zr N Zr Zr Al Zr N Zr Zr Al Zr N Zr Zr Al Zr N Zr Zr Al Zr N Zr Zr Al Zr N Zr Zr Al Zr N Zr Zr Al Zr N Zr Zr Al Zr N Zr Zr Al Zr N Zr Mg La Mg Mg La Mg Mg La Mg Mg La Mg Mg La Mg Mg La Mg Mg La Mg Mg La Mg Mg La Mg Mg La Mg Mg La Mg Mg La Mg Mg La Mg Mg La Mg Mg La Mg Mg La Mg Mg La Mg Mg La Mg", "substrate_atoms": 90, "positions_from_the_learned_potential_A": [[-13.45, -0.5, 6.8], [-11.76, -2.9, 6.58], [-15.13, 1.48, 8.53], [-16.81, -0.02, 8.93], [-11.77, -1.48, 9.29], [-13.44, 0.53, 11.14], [-13.44, -2.92, 11.16], [-11.76, -1.46, 13.0], [-16.81, 0.0, 13.38], [-15.11, 1.46, 13.78], [-13.42, -0.55, 15.61], [-11.7, -2.89, 15.63], [-15.07, 1.39, 17.44], [-16.8, -0.04, 17.77], [-11.74, -1.46, 18.13], [-10.09, -0.5, 6.8], [-10.08, 2.86, 6.58], [-11.77, 1.48, 8.53], [-13.45, -0.02, 8.93], [-8.41, -1.48, 9.29], [-10.08, 0.53, 11.14], [-10.08, -2.92, 11.16], [-8.4, -1.46, 13.0], [-13.44, 0.0, 13.38], [-11.76, 1.46, 13.76], [-10.06, -0.51, 15.61], [-10.1, 2.87, 15.7], [-11.79, 1.43, 17.62], [-13.46, -0.09, 17.88], [-8.39, -1.47, 18.26], [-6.73, -0.5, 6.8], [-6.72, 2.86, 6.58], [-8.41, 1.48, 8.53], [-10.09, -0.02, 8.93], [-5.04, -1.48, 9.29], [-6.72, 0.53, 11.14], [-8.4, 2.85, 11.16], [-5.04, -1.46, 13.0], [-10.08, 0.0, 13.38], [-8.41, 1.46, 13.77], [-6.74, -0.53, 15.63], [-6.76, 2.89, 15.67], [-8.4, 1.43, 17.6], [-10.07, -0.03, 17.87], [-5.02, -1.45, 18.25], [-3.36, -0.5, 6.8], [-3.36, 2.86, 6.58], [-5.04, 1.48, 8.53], [-6.73, -0.02, 8.93], [-3.36, 4.29, 9.29], [-3.36, 0.53, 11.14], [-5.04, 2.85, 11.16], [-3.36, 4.3, 13.0], [-6.72, 0.0, 13.38], [-5.05, 1.47, 13.79], [-3.37, -0.55, 15.61], [-3.39, 2.91, 15.65], [-5.08, 1.46, 17.49], [-6.72, -0.04, 17.92], [-3.35, 4.36, 18.28], [-1.68, 5.26, 6.8], [-18.49, -2.9, 6.58], [-1.68, 1.48, 8.53], [-3.36, -0.02, 8.93], [-18.49, -1.48, 9.29], [-18.49, -5.23, 11.14], [-1.68, 2.85, 11.16], [-18.49, -1.46, 13.0], [-3.36, 0.0, 13.38], [-1.69, 1.47, 13.78], [-1.7, 5.2, 15.6], [-18.51, -2.83, 15.6], [-1.67, 1.48, 17.4], [-3.36, -0.0, 17.8], [-18.5, -1.4, 18.25], [-16.81, -0.5, 6.8], [-15.13, -2.9, 6.58], [-16.81, -4.29, 8.53], [-1.68, 5.75, 8.93], [-15.13, -1.48, 9.29], [-16.81, 0.53, 11.14], [-16.81, -2.92, 11.16], [-15.13, -1.46, 13.0], [0.0, 0.0, 13.38], [-16.8, -4.3, 13.79], [-16.79, -0.6, 15.59], [-15.07, -2.85, 15.63], [-16.82, -4.31, 17.32], [-18.49, -5.75, 17.84], [-15.16, -1.53, 18.28], [-17.65, -5.17, 31.82], [-14.87, -3.25, 30.85], [-17.25, -0.82, 29.94], [-14.12, 0.14, 29.96], [-17.92, -4.22, 28.79], [-15.25, -1.8, 27.75], [-16.09, 1.07, 27.73], [-18.75, -1.35, 26.69], [-13.29, -2.78, 25.59], [-16.37, -3.74, 25.58], [-15.65, -0.37, 24.36], [-19.14, -0.07, 23.43], [-18.39, -2.92, 23.45], [-14.89, -3.61, 22.75], [-17.06, -1.4, 21.26], [-13.04, -2.89, 20.32], [-18.37, -4.62, 20.28], [-16.85, 0.95, 19.72], [-11.49, -3.25, 31.82], [-8.7, -1.33, 30.85], [-11.09, 1.1, 29.94], [-7.96, 2.06, 29.96], [-11.76, -2.29, 28.79], [-9.09, 0.12, 27.75], [-9.93, 2.99, 27.73], [-12.59, 0.57, 26.69], [-7.13, -0.86, 25.59], [-10.21, -1.82, 25.58], [-9.56, 1.66, 24.06], [-13.04, 2.0, 23.31], [-12.12, -0.88, 23.38], [-8.63, -0.87, 22.66], [-10.16, 0.37, 20.09], [-8.54, 2.79, 20.7], [-13.59, 0.11, 20.58], [-10.06, -2.84, 20.55], [-5.33, -1.33, 31.82], [-2.54, 0.59, 30.85], [-4.93, 3.02, 29.94], [-1.8, 3.98, 29.96], [-5.6, -0.37, 28.79], [-2.93, 2.04, 27.75], [-3.77, 4.91, 27.73], [-6.43, 2.49, 26.69], [-0.97, 1.06, 25.59], [-4.05, 0.1, 25.58], [-3.41, 3.51, 24.31], [-6.93, 4.02, 23.25], [-5.95, 1.25, 23.58], [-2.41, 0.33, 22.7], [-5.03, 3.31, 20.87], [-1.93, 3.62, 21.11], [-6.57, 0.28, 20.56], [-3.35, 0.83, 19.8]], "relaxed_positions_A": [[-13.45, -0.5, 6.8], [-11.76, -2.9, 6.58], [-15.13, 1.48, 8.53], [-16.81, -0.02, 8.93], [-11.77, -1.48, 9.29], [-13.44, 0.53, 11.14], [-13.44, -2.92, 11.16], [-11.76, -1.46, 13.0], [-16.81, 0.0, 13.38], [-15.12, 1.46, 13.78], [-13.43, -0.54, 15.62], [-11.74, -2.87, 15.63], [-15.09, 1.39, 17.42], [-16.81, -0.06, 17.8], [-11.76, -1.47, 18.18], [-10.09, -0.5, 6.8], [-10.08, 2.86, 6.58], [-11.77, 1.48, 8.53], [-13.45, -0.02, 8.93], [-8.41, -1.48, 9.29], [-10.08, 0.53, 11.14], [-10.08, -2.92, 11.16], [-8.4, -1.46, 13.0], [-13.44, 0.0, 13.38], [-11.76, 1.46, 13.78], [-10.08, -0.53, 15.62], [-10.09, 2.88, 15.67], [-11.79, 1.43, 17.57], [-13.47, -0.08, 17.89], [-8.37, -1.49, 18.26], [-6.73, -0.5, 6.8], [-6.72, 2.86, 6.58], [-8.41, 1.48, 8.53], [-10.09, -0.02, 8.93], [-5.04, -1.48, 9.29], [-6.72, 0.53, 11.14], [-8.4, 2.85, 11.16], [-5.04, -1.46, 13.0], [-10.08, 0.0, 13.38], [-8.4, 1.46, 13.78], [-6.73, -0.54, 15.64], [-6.75, 2.91, 15.65], [-8.4, 1.42, 17.53], [-10.06, -0.06, 17.84], [-4.99, -1.46, 18.26], [-3.36, -0.5, 6.8], [-3.36, 2.86, 6.58], [-5.04, 1.48, 8.53], [-6.73, -0.02, 8.93], [-3.36, 4.29, 9.29], [-3.36, 0.53, 11.14], [-5.04, 2.85, 11.16], [-3.36, 4.3, 13.0], [-6.72, 0.0, 13.38], [-5.05, 1.46, 13.79], [-3.37, -0.54, 15.62], [-3.38, 2.93, 15.64], [-5.08, 1.44, 17.45], [-6.72, -0.04, 17.92], [-3.33, 4.33, 18.31], [-1.68, 5.26, 6.8], [-18.49, -2.9, 6.58], [-1.68, 1.48, 8.53], [-3.36, -0.02, 8.93], [-18.49, -1.48, 9.29], [-18.49, -5.23, 11.14], [-1.68, 2.85, 11.16], [-18.49, -1.46, 13.0], [-3.36, 0.0, 13.38], [-1.69, 1.46, 13.79], [-1.69, 5.21, 15.61], [-18.5, -2.81, 15.6], [-1.65, 1.44, 17.37], [-3.33, -0.02, 17.81], [-18.51, -1.42, 18.28], [-16.81, -0.5, 6.8], [-15.13, -2.9, 6.58], [-16.81, -4.29, 8.53], [-1.68, 5.75, 8.93], [-15.13, -1.48, 9.29], [-16.81, 0.53, 11.14], [-16.81, -2.92, 11.16], [-15.13, -1.46, 13.0], [0.0, 0.0, 13.38], [-16.8, -4.3, 13.79], [-16.8, -0.57, 15.6], [-15.08, -2.84, 15.63], [-16.82, -4.33, 17.32], [-18.49, -5.76, 17.87], [-15.18, -1.53, 18.3], [-17.81, -5.15, 31.96], [-15.02, -3.23, 31.0], [-17.41, -0.79, 30.09], [-14.28, 0.16, 30.11], [-18.08, -4.19, 28.94], [-15.41, -1.77, 27.9], [-16.25, 1.09, 27.88], [-18.91, -1.32, 26.84], [-13.45, -2.75, 25.74], [-16.53, -3.71, 25.73], [-15.75, -0.4, 24.48], [-19.27, -0.05, 23.54], [-18.52, -2.89, 23.54], [-15.11, -3.52, 22.85], [-17.21, -1.29, 21.31], [-13.1, -2.77, 20.5], [-18.42, -4.57, 20.3], [-16.85, 1.02, 19.71], [-11.65, -3.22, 31.96], [-8.86, -1.3, 31.0], [-11.25, 1.13, 30.09], [-8.12, 2.09, 30.11], [-11.91, -2.27, 28.94], [-9.25, 0.15, 27.9], [-10.09, 3.01, 27.88], [-12.75, 0.6, 26.84], [-7.28, -0.83, 25.74], [-10.36, -1.79, 25.73], [-9.76, 1.74, 24.18], [-13.17, 2.14, 23.37], [-12.31, -0.79, 23.56], [-8.82, -0.76, 22.73], [-10.14, 0.43, 19.96], [-8.62, 2.84, 20.79], [-13.54, 0.25, 20.57], [-10.05, -2.78, 20.54], [-5.49, -1.3, 31.96], [-2.7, 0.62, 31.0], [-5.08, 3.05, 30.09], [-1.96, 4.01, 30.11], [-5.75, -0.35, 28.94], [-3.08, 2.07, 27.9], [-3.93, 4.94, 27.88], [-6.58, 2.52, 26.84], [-1.12, 1.09, 25.74], [-4.2, 0.13, 25.73], [-3.56, 3.5, 24.4], [-7.1, 4.06, 23.33], [-6.12, 1.28, 23.69], [-2.55, 0.41, 22.8], [-5.08, 3.42, 20.94], [-1.99, 3.67, 21.19], [-6.56, 0.39, 20.51], [-3.32, 0.94, 19.76]], "largest_force_eV_per_A": 0.077}, "notes_on_the_results": {"warnings": ["The joined cell has rearranged, moving an atom of La in LaMg₂ by 3.3 Å, and another search could end elsewhere.", "Alone, the slab of LaMg₂ has rearranged, moving an atom of Mg by 3.5 Å. Its bare levels are that slab's, and the work is measured against it."]}, "run_times": ["structure search with the learned potential PET-MAD and D3 (144 atoms): 414 s on 16 vCPUs (AMD EPYC).", "r²SCAN+rVV10 relaxation of a slab in our DFT code, 7 runs (54 to 144 atoms): 103 to 1,759 s each on 16 vCPUs (AMD EPYC, Intel Xeon).", "r²SCAN+rVV10 single point of a slab in our DFT code, 7 runs (54 to 144 atoms): 102 to 904 s each on 16 vCPUs (AMD EPYC, Intel Xeon)."]}